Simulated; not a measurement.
{"formula": "Y5ScAg6", "space_group": "Cmmm", "property": "relaxed structure and formation energy", "method": {"name": "r²SCAN", "program": "dft", "known_error": "On alloys and other crystals with few anions or none in our tests, it missed measured formation enthalpies by 0.05 eV per atom and volumes by 1.5% on average. Its competing phases and elements may have used any of our builds. Put on one zero, their energies agreed within 0.13 meV per atom in nine of ten, but about one magnetic run in fifty ended in another state."}, "notes": ["A learned potential took the relaxation's first steps, and DFT finished it. No distortion of lower symmetry was looked for, except any that an order of spins or orbitals brings, so the crystal may be unstable against one.", "The hull is built from a list of measured and predicted phases of these elements, in the same method. Most of those were relaxed by a learned potential and then loosely by DFT, which in a few left the potential's cell as it was.", "In our tests the cohesive energies of 22 transition metals missed by 0.4 eV per atom on average, and a compound carries its elements' errors in proportion.", "The states at the Fermi level are averaged over about 0.1 eV.", "A label such as Y1 counts that element's sites, in the structure's order.", "The formation energy is relative to hcp Y (ferromagnetic in r²SCAN, unlike the real metal; the moments lower that metal by about 40 meV per Y atom), hcp Sc (ferromagnetic in r²SCAN, unlike the real metal; the moments lower that metal by about 40 meV per Sc atom) and fcc Ag.", "Our list of phases has no other structure of this formula, so none was compared."], "structure": {"cell": {"a": 5.074, "b": 15.24, "c": 7.186}, "sites": [["Y", "2a", 0, 0, 0], ["Y", "4i", 0, 0.3314, 0], ["Y", "4j", 0, 0.3348, 0.5], ["Sc", "2d", 0, 0, 0.5], ["Ag", "4l", 0, 0.5, 0.2595], ["Ag", "8n", 0, 0.1612, 0.2583]], "relaxed_in": "r²SCAN", "before_relaxation": {"source": "a calculated one from the Alexandria database", "space_group": "Cmmm", "cell": {"a": 5.128, "b": 15.386, "c": 7.172}, "sites": [["Y", "2a", 0, 0, 0], ["Y", "4i", 0, 0.3315, 0], ["Y", "4j", 0, 0.3346, 0.5], ["Sc", "2d", 0, 0, 0.5], ["Ag", "4l", 0, 0.5, 0.2588], ["Ag", "8n", 0, 0.1618, 0.2573]]}}, "values": {"formation_energy_eV_per_atom": -0.306, "energy_above_hull_meV_per_atom": 8, "cohesive_energy_eV_per_atom": 3.79, "band_gap_eV": 0.0, "states_at_fermi_level_per_eV_per_atom": 0.63, "unenhanced_sommerfeld_coefficient_mJ_per_K2_per_mol_of_atoms": 1.49, "density_g_per_cm3": 6.79, "volume_Å3_per_atom": 23.15, "magnetic_order": "none", "dimensions_of_bonding": 3, "is_polar": false, "nearest_neighbours_Å": {"Sc–Ag": 3.01, "Y–Ag": 3.05}, "neighbours": {"Y1": "8 Ag (4 at 3.08 and 4 at 3.15 Å), 2 Sc at 3.59 Å and 4 Y at 3.61 Å", "Y2": "8 Ag (4 at 3.15, 2 at 3.18 and 2 at 3.19 Å) and 6 Y (2 at 3.55, 2 at 3.59 and 2 at 3.61 Å)", "Y3": "8 Ag (2 at 3.05, 4 at 3.08 and 2 at 3.16 Å), 2 Sc at 3.57 Å and 4 Y (2 at 3.59 and 2 at 3.62 Å)", "Sc": "8 Ag (4 at 3.01 and 4 at 3.07 Å) and 6 Y (4 at 3.57 and 2 at 3.59 Å)", "Ag1": "6 Y (2 at 3.05, 2 at 3.15 and 2 at 3.18 Å), 2 Sc at 3.07 Å and 5 Ag (1 at 3.46 and 4 at 3.53 Å)", "Ag2": "1 Sc at 3.01 Å, 7 Y at 3.08 to 3.19 Å and 3 Ag (1 at 3.47 and 2 at 3.53 Å)"}, "lowest_mixture_of_other_formulas": [{"formula": "YAg", "space_group": "Pm-3m", "share_of_atoms": 0.833, "formation_energy_eV_per_atom": -0.323, "structure_is_from": "the Materials Project"}, {"formula": "ScAg", "space_group": "Pm-3m", "share_of_atoms": 0.167, "formation_energy_eV_per_atom": -0.266, "structure_is_from": "the Materials Project"}], "energy_above_that_mixture_meV_per_atom": 8}, "notes_on_the_results": {"notes": ["The relaxed crystal is itself among the listed phases, one from Alexandria.", "No lower state came from starting with parallel spins."]}, "run_times": {"relaxation_and_ground_state": ["The learned potential PET-MAD, first guess at the structure, which DFT may not use (12 atoms): 13 s on 4 vCPUs (AMD EPYC).", "r²SCAN single point, 4 runs (12 atoms): from 14 s (144 k-points, light settings) to 27 s (144 k-points, spin-polarised, light settings) on 4 vCPUs (AMD EPYC), summing to 83 s.", "r²SCAN single point (12 atoms, 320 k-points): 12 s on 16 vCPUs (AMD EPYC).", "r²SCAN relaxation (12 atoms, 144 k-points, 4 steps): 12 s on 16 vCPUs (AMD EPYC).", "r²SCAN single point with band energies (12 atoms, 160 k-points, bands at 152 k-points): 18 s on 16 vCPUs (AMD EPYC).", "Together these used 18 vCPU-minutes."]}}